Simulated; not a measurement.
{"series": "the O vacancy in a stack of orthorhombic Hf₀.₅Zr₀.₅O₂(100) on amorphous SiO₂, by its depth at interface 1, orthorhombic Hf₀.₅Zr₀.₅O₂(100) under amorphous SiO₂", "what_changes": "its depth, and with it the local bonds and strain, and the potential of any built-in field, which in a glass is an accident of this small cell", "about": "These values are gathered from the members' own records, and the series may have further members that aren't given here. A pair of members is compared in the methods that have both. The methods disagree on it if two put it in opposite orders, each by more than any stated margin, and it's otherwise too close to tell if one is within that margin. Signs are counted likewise. A percentage is null where the mean size is within the margin. Agreement between methods doesn't show that they're right.", "quantities": [{"quantity": "the level +2/+1, in eV over the valence edge of orthorhombic Hf₀.₅Zr₀.₅O₂", "methods_and_checks": ["Plane-wave PAW DFT, with waves that fade out about a cutoff of 510 eV and end at 561, the one k-point (¼, ¼, ¼) and 0.01 eV of Gaussian smearing. The meta-GGA r²SCAN and the screened hybrid HSE06 each relaxed all the atoms, at a fixed lattice. Each cell is a periodic stack of 200 to 350 atoms or so, and a charge's images are corrected for in a model of layered dielectrics. Each charge has the lowest form that a search found near that site with the charge kept at the defect. Where a level lies outside the stack's gap, one of its charges is only metastable, and may lie several eV over a form that gives its carrier to the bands. A layer's band edges are calculated apart, in the same functional on a k-mesh, and lined up by the potential at its inner atoms. They are the bulk material's, and lack a thin layer's confinement, though a monolayer's are those of the lone sheet. A crystal's have r²SCAN's shift from spin–orbit coupling, which nothing else has, and a glass's lie in the tails of its bands. Against 10 measured levels of dangling bonds at Si and SiC under SiO₂, HSE06 was 0.58 eV off on average (28% of the gap). That failed our check, as it did no better between like cases than predicting no change. On Si its +1/0 levels were on average 0.31 eV too low (28%), and its 0/−1 levels 0.13 eV too high (12%). On SiC those of a C adatom over a second-layer C, which may not be the measured centre, were 2.01 eV too high (62%). Against 46 measured levels of main-group defects in bulk crystals, placed in the middle of such stacks' channels, HSE06 gave a value for 43, and was 0.13 eV off on average (7% of the gap). That missed our marks, but beat predicting no change between like cases. Against 24 measured levels of transition metals placed likewise, HSE06 was 0.18 eV off on average (13% of the gap). That passed our check. Against 9 measured levels in insulators, which are less surely assigned, HSE06 gave a value for 7, and was 0.54 eV off on average (8% of the insulator's calculated gap), mostly too low. That missed our marks, but beat predicting no change between like cases. Against 36 measured valence offsets at insulators, HSE06 was 0.73 eV off on average (36% of their size), mostly too low. That missed our marks, but beat predicting no change between like cases. HSE06's isotropic hyperfine couplings were a median of 22% from 9 measured ones. That missed our marks, but beat predicting no change between like cases."], "members": [{"member": "5.9 Å into the orthorhombic Hf₀.₅Zr₀.₅O₂ from interface 1, orthorhombic Hf₀.₅Zr₀.₅O₂(100) under amorphous SiO₂ (at O57, which was bonded to two Zr and one Hf)", "HSE06": 3.64, "HISS": 4.25, "TASK": 3.18, "r²SCAN": 2.82}, {"member": "4.5 Å into the orthorhombic Hf₀.₅Zr₀.₅O₂ from interface 1, orthorhombic Hf₀.₅Zr₀.₅O₂(100) under amorphous SiO₂ (at O83, which was bonded to two Hf and one Zr)", "HSE06": 3.99, "HISS": 4.67, "TASK": 3.38, "r²SCAN": 3.22}, {"member": "3.0 Å into the orthorhombic Hf₀.₅Zr₀.₅O₂ from interface 1, orthorhombic Hf₀.₅Zr₀.₅O₂(100) under amorphous SiO₂ (at O98, which was bonded to two Hf and two Zr)", "note": "In r²SCAN charge +2 lies 1.63 eV lower, by its relaxation alone, once the defect has moved to a site nearby, which isn't counted here.", "HSE06": 4.06, "HISS": 4.75, "TASK": 3.5, "r²SCAN": 3.28}, {"member": "1.8 Å into the orthorhombic Hf₀.₅Zr₀.₅O₂ from interface 1, orthorhombic Hf₀.₅Zr₀.₅O₂(100) under amorphous SiO₂ (at O121, which was bonded to two Hf and one Zr)", "note": "In HSE06 these two charges are never the lowest together. In HSE06's charge +2 every held start rebonded, so that the defect left the site at which it was made, or spread into the glass. A level to a charge that stayed includes that rearrangement, which needn't be undone when the carrier returns.", "HSE06": 5.91, "HISS": 6.71, "TASK": 5.52, "r²SCAN": 5.08}, {"member": "0.7 Å into the orthorhombic Hf₀.₅Zr₀.₅O₂ from interface 1, orthorhombic Hf₀.₅Zr₀.₅O₂(100) under amorphous SiO₂ (at O137, which was bonded to one Hf and one Zr)", "HSE06": 4.43, "HISS": 5.05, "TASK": 3.89, "r²SCAN": 3.58}, {"member": "0.3 Å into the orthorhombic Hf₀.₅Zr₀.₅O₂ from interface 1, orthorhombic Hf₀.₅Zr₀.₅O₂(100) under amorphous SiO₂ (at O233, which was bonded to one Hf, one Si and one Zr)", "note": "In HSE06 these two charges are never the lowest together.", "HSE06": 4.64, "HISS": 5.31, "TASK": 4.04, "r²SCAN": 3.77}, {"member": "0.6 Å into the amorphous SiO₂ from interface 1, orthorhombic Hf₀.₅Zr₀.₅O₂(100) under amorphous SiO₂ (at O145, which was bonded to one Hf and one Si)", "note": "In HSE06 these two charges are never the lowest together. In HSE06 these atoms have left their sites in the clean stack, by up to 2.1 Å: in charge +2, O135. The energies and levels of such a charge include that rearrangement. A cell of twice the area moves HSE06's energy of charge +2 by -0.24 eV, so the values aren't converged to better than that.", "HSE06": 5.61, "HISS": 6.26, "TASK": 5.52, "r²SCAN": 4.62}, {"member": "1.9 Å into the amorphous SiO₂ from interface 1, orthorhombic Hf₀.₅Zr₀.₅O₂(100) under amorphous SiO₂ (at O254, which was bonded to two Si)", "note": "In HSE06 these two charges are never the lowest together. In HSE06's charge +2 every held start rebonded, so that the defect left the site at which it was made, or spread into the glass. A level to a charge that stayed includes that rearrangement, which needn't be undone when the carrier returns. In r²SCAN charge +2 lies 0.37 eV lower, by its relaxation alone, once the defect has moved to a site nearby, which isn't counted here. In charge +2 the atoms ended in different forms in HSE06 and r²SCAN, so part of their difference is one of structure. In HSE06's charge +2 the atoms that have moved or rebonded reach nearly or right across the cell, so that form may need its own periodic images. ", "HSE06": 3.71, "HISS": 4.2, "TASK": 3.76, "r²SCAN": 2.37}, {"member": "3.0 Å into the amorphous SiO₂ from interface 1, orthorhombic Hf₀.₅Zr₀.₅O₂(100) under amorphous SiO₂ (at O235, which was bonded to two Si)", "note": "In HSE06 these two charges are never the lowest together.", "HSE06": 2.78, "HISS": 3.44, "TASK": 1.79, "r²SCAN": 1.84}, {"member": "4.4 Å into the amorphous SiO₂ from interface 1, orthorhombic Hf₀.₅Zr₀.₅O₂(100) under amorphous SiO₂ (at O253, which was bonded to two Si)", "note": "In HSE06 these two charges are never the lowest together. A cell of twice the area moves HSE06's energy of charge +2 by +0.17 eV, so the values aren't converged to better than that.", "HSE06": 4.2, "HISS": 4.89, "TASK": 3.69, "r²SCAN": 3.39}, {"member": "5.7 Å into the amorphous SiO₂ from interface 1, orthorhombic Hf₀.₅Zr₀.₅O₂(100) under amorphous SiO₂ (at O149, which was bonded to two Si)", "note": "In HSE06 these two charges are never the lowest together. In HSE06 these atoms have left their sites in the clean stack, by up to 2.1 Å: in charge +2 and +1, O196. The energies and levels of such a charge include that rearrangement. In HSE06's charge +2 and +1 the stack has rebonded well beyond the defect, and an atom over 5 Å away has moved by over 1 Å. Its energy and levels include that rearrangement.", "HSE06": 3.17, "HISS": 3.75, "TASK": 2.71, "r²SCAN": 2.31}], "agreement": {"margin": 0.05, "HISS against HSE06": {"on_each_member's_sign": {"agree": 11, "disagree": 0}, "on_each_pair's_order": {"agree": 54, "disagree": 0, "too_close_to_tell": 1}, "mean_difference": 0.649, "mean_absolute_difference_as_percent_of_the_mean_size": 15.5, "mean_absolute_difference_in_changes_between_members_as_percent_of_their_mean_size": 7.9}, "TASK against HSE06": {"on_each_member's_sign": {"agree": 11, "disagree": 0}, "on_each_pair's_order": {"agree": 51, "disagree": 3, "too_close_to_tell": 1}, "mean_difference": -0.469, "mean_absolute_difference_as_percent_of_the_mean_size": 11.4, "mean_absolute_difference_in_changes_between_members_as_percent_of_their_mean_size": 27.2}, "r²SCAN against HSE06": {"on_each_member's_sign": {"agree": 11, "disagree": 0}, "on_each_pair's_order": {"agree": 54, "disagree": 1}, "mean_difference": -0.896, "mean_absolute_difference_as_percent_of_the_mean_size": 21.4, "mean_absolute_difference_in_changes_between_members_as_percent_of_their_mean_size": 14.0}}}, {"quantity": "the level +1/0, in eV over the valence edge of orthorhombic Hf₀.₅Zr₀.₅O₂", "methods_and_checks": ["Plane-wave PAW DFT, with waves that fade out about a cutoff of 510 eV and end at 561, the one k-point (¼, ¼, ¼) and 0.01 eV of Gaussian smearing. The meta-GGA r²SCAN and the screened hybrid HSE06 each relaxed all the atoms, at a fixed lattice. Each cell is a periodic stack of 200 to 350 atoms or so, and a charge's images are corrected for in a model of layered dielectrics. Each charge has the lowest form that a search found near that site with the charge kept at the defect. Where a level lies outside the stack's gap, one of its charges is only metastable, and may lie several eV over a form that gives its carrier to the bands. A layer's band edges are calculated apart, in the same functional on a k-mesh, and lined up by the potential at its inner atoms. They are the bulk material's, and lack a thin layer's confinement, though a monolayer's are those of the lone sheet. A crystal's have r²SCAN's shift from spin–orbit coupling, which nothing else has, and a glass's lie in the tails of its bands. Against 10 measured levels of dangling bonds at Si and SiC under SiO₂, HSE06 was 0.58 eV off on average (28% of the gap). That failed our check, as it did no better between like cases than predicting no change. On Si its +1/0 levels were on average 0.31 eV too low (28%), and its 0/−1 levels 0.13 eV too high (12%). On SiC those of a C adatom over a second-layer C, which may not be the measured centre, were 2.01 eV too high (62%). Against 46 measured levels of main-group defects in bulk crystals, placed in the middle of such stacks' channels, HSE06 gave a value for 43, and was 0.13 eV off on average (7% of the gap). That missed our marks, but beat predicting no change between like cases. Against 24 measured levels of transition metals placed likewise, HSE06 was 0.18 eV off on average (13% of the gap). That passed our check. Against 9 measured levels in insulators, which are less surely assigned, HSE06 gave a value for 7, and was 0.54 eV off on average (8% of the insulator's calculated gap), mostly too low. That missed our marks, but beat predicting no change between like cases. Against 36 measured valence offsets at insulators, HSE06 was 0.73 eV off on average (36% of their size), mostly too low. That missed our marks, but beat predicting no change between like cases. HSE06's isotropic hyperfine couplings were a median of 22% from 9 measured ones. That missed our marks, but beat predicting no change between like cases."], "members": [{"member": "5.9 Å into the orthorhombic Hf₀.₅Zr₀.₅O₂ from interface 1, orthorhombic Hf₀.₅Zr₀.₅O₂(100) under amorphous SiO₂ (at O57, which was bonded to two Zr and one Hf)", "HSE06": 4.08, "HISS": 4.74, "TASK": 3.7, "r²SCAN": 3.33}, {"member": "4.5 Å into the orthorhombic Hf₀.₅Zr₀.₅O₂ from interface 1, orthorhombic Hf₀.₅Zr₀.₅O₂(100) under amorphous SiO₂ (at O83, which was bonded to two Hf and one Zr)", "HSE06": 4.2, "HISS": 4.87, "TASK": 3.87, "r²SCAN": 3.45}, {"member": "3.0 Å into the orthorhombic Hf₀.₅Zr₀.₅O₂ from interface 1, orthorhombic Hf₀.₅Zr₀.₅O₂(100) under amorphous SiO₂ (at O98, which was bonded to two Hf and two Zr)", "note": "In r²SCAN charge +2 lies 1.63 eV lower, by its relaxation alone, once the defect has moved to a site nearby, which isn't counted here.", "HSE06": 4.14, "HISS": 4.85, "TASK": 3.7, "r²SCAN": 3.41}, {"member": "1.8 Å into the orthorhombic Hf₀.₅Zr₀.₅O₂ from interface 1, orthorhombic Hf₀.₅Zr₀.₅O₂(100) under amorphous SiO₂ (at O121, which was bonded to two Hf and one Zr)", "note": "In HSE06 these two charges are never the lowest together. In HSE06's charge +2 every held start rebonded, so that the defect left the site at which it was made, or spread into the glass. A level to a charge that stayed includes that rearrangement, which needn't be undone when the carrier returns.", "HSE06": 3.99, "HISS": 4.67, "TASK": 3.56, "r²SCAN": 3.32}, {"member": "0.7 Å into the orthorhombic Hf₀.₅Zr₀.₅O₂ from interface 1, orthorhombic Hf₀.₅Zr₀.₅O₂(100) under amorphous SiO₂ (at O137, which was bonded to one Hf and one Zr)", "HSE06": 4.88, "HISS": 5.59, "TASK": 4.46, "r²SCAN": 4.11}, {"member": "0.3 Å into the orthorhombic Hf₀.₅Zr₀.₅O₂ from interface 1, orthorhombic Hf₀.₅Zr₀.₅O₂(100) under amorphous SiO₂ (at O233, which was bonded to one Hf, one Si and one Zr)", "note": "In HSE06 these two charges are never the lowest together.", "HSE06": 3.07, "HISS": 3.77, "TASK": 2.88, "r²SCAN": 2.31}, {"member": "0.6 Å into the amorphous SiO₂ from interface 1, orthorhombic Hf₀.₅Zr₀.₅O₂(100) under amorphous SiO₂ (at O145, which was bonded to one Hf and one Si)", "note": "In HSE06 these two charges are never the lowest together. In HSE06 these atoms have left their sites in the clean stack, by up to 2.1 Å: in charge +2, O135. The energies and levels of such a charge include that rearrangement. A cell of twice the area moves HSE06's energy of charge +2 by -0.24 eV, so the values aren't converged to better than that.", "HSE06": 2.77, "HISS": 3.52, "TASK": 2.33, "r²SCAN": 2.07}, {"member": "1.9 Å into the amorphous SiO₂ from interface 1, orthorhombic Hf₀.₅Zr₀.₅O₂(100) under amorphous SiO₂ (at O254, which was bonded to two Si)", "note": "In HSE06 these two charges are never the lowest together. In HSE06's charge +2 every held start rebonded, so that the defect left the site at which it was made, or spread into the glass. A level to a charge that stayed includes that rearrangement, which needn't be undone when the carrier returns. In r²SCAN charge +2 lies 0.37 eV lower, by its relaxation alone, once the defect has moved to a site nearby, which isn't counted here. In charge +2 the atoms ended in different forms in HSE06 and r²SCAN, so part of their difference is one of structure. In HSE06's charge +2 the atoms that have moved or rebonded reach nearly or right across the cell, so that form may need its own periodic images. ", "HSE06": 1.15, "HISS": 1.84, "TASK": 0.24, "r²SCAN": 0.33}, {"member": "3.0 Å into the amorphous SiO₂ from interface 1, orthorhombic Hf₀.₅Zr₀.₅O₂(100) under amorphous SiO₂ (at O235, which was bonded to two Si)", "note": "In HSE06 these two charges are never the lowest together.", "HSE06": 1.82, "HISS": 2.43, "TASK": 1.87, "r²SCAN": 1.16}, {"member": "4.4 Å into the amorphous SiO₂ from interface 1, orthorhombic Hf₀.₅Zr₀.₅O₂(100) under amorphous SiO₂ (at O253, which was bonded to two Si)", "note": "In HSE06 these two charges are never the lowest together. A cell of twice the area moves HSE06's energy of charge +2 by +0.17 eV, so the values aren't converged to better than that.", "HSE06": 4.16, "HISS": 4.99, "TASK": 3.85, "r²SCAN": 3.43}, {"member": "5.7 Å into the amorphous SiO₂ from interface 1, orthorhombic Hf₀.₅Zr₀.₅O₂(100) under amorphous SiO₂ (at O149, which was bonded to two Si)", "note": "In HSE06 these two charges are never the lowest together. In HSE06 these atoms have left their sites in the clean stack, by up to 2.1 Å: in charge +2 and +1, O196. The energies and levels of such a charge include that rearrangement. In HSE06's charge +2 and +1 the stack has rebonded well beyond the defect, and an atom over 5 Å away has moved by over 1 Å. Its energy and levels include that rearrangement.", "HSE06": 2.84, "HISS": 3.47, "TASK": 3.14, "r²SCAN": 2.24}], "agreement": {"margin": 0.05, "HISS against HSE06": {"on_each_member's_sign": {"agree": 11, "disagree": 0}, "on_each_pair's_order": {"agree": 51, "disagree": 0, "too_close_to_tell": 4}, "mean_difference": 0.695, "mean_absolute_difference_as_percent_of_the_mean_size": 20.6, "mean_absolute_difference_in_changes_between_members_as_percent_of_their_mean_size": 5.1}, "TASK against HSE06": {"on_each_member's_sign": {"agree": 11, "disagree": 0}, "on_each_pair's_order": {"agree": 51, "disagree": 1, "too_close_to_tell": 3}, "mean_difference": -0.318, "mean_absolute_difference_as_percent_of_the_mean_size": 11.3, "mean_absolute_difference_in_changes_between_members_as_percent_of_their_mean_size": 25.3}, "r²SCAN against HSE06": {"on_each_member's_sign": {"agree": 11, "disagree": 0}, "on_each_pair's_order": {"agree": 51, "disagree": 0, "too_close_to_tell": 4}, "mean_difference": -0.722, "mean_absolute_difference_as_percent_of_the_mean_size": 21.4, "mean_absolute_difference_in_changes_between_members_as_percent_of_their_mean_size": 5.4}}}, {"quantity": "the level 0/−1, in eV over the valence edge of orthorhombic Hf₀.₅Zr₀.₅O₂", "methods_and_checks": ["Plane-wave PAW DFT, with waves that fade out about a cutoff of 510 eV and end at 561, the one k-point (¼, ¼, ¼) and 0.01 eV of Gaussian smearing. The meta-GGA r²SCAN and the screened hybrid HSE06 each relaxed all the atoms, at a fixed lattice. Each cell is a periodic stack of 200 to 350 atoms or so, and a charge's images are corrected for in a model of layered dielectrics. Each charge has the lowest form that a search found near that site with the charge kept at the defect. Where a level lies outside the stack's gap, one of its charges is only metastable, and may lie several eV over a form that gives its carrier to the bands. A layer's band edges are calculated apart, in the same functional on a k-mesh, and lined up by the potential at its inner atoms. They are the bulk material's, and lack a thin layer's confinement, though a monolayer's are those of the lone sheet. A crystal's have r²SCAN's shift from spin–orbit coupling, which nothing else has, and a glass's lie in the tails of its bands. Against 10 measured levels of dangling bonds at Si and SiC under SiO₂, HSE06 was 0.58 eV off on average (28% of the gap). That failed our check, as it did no better between like cases than predicting no change. On Si its +1/0 levels were on average 0.31 eV too low (28%), and its 0/−1 levels 0.13 eV too high (12%). On SiC those of a C adatom over a second-layer C, which may not be the measured centre, were 2.01 eV too high (62%). Against 46 measured levels of main-group defects in bulk crystals, placed in the middle of such stacks' channels, HSE06 gave a value for 43, and was 0.13 eV off on average (7% of the gap). That missed our marks, but beat predicting no change between like cases. Against 24 measured levels of transition metals placed likewise, HSE06 was 0.18 eV off on average (13% of the gap). That passed our check. Against 9 measured levels in insulators, which are less surely assigned, HSE06 gave a value for 7, and was 0.54 eV off on average (8% of the insulator's calculated gap), mostly too low. That missed our marks, but beat predicting no change between like cases. Against 36 measured valence offsets at insulators, HSE06 was 0.73 eV off on average (36% of their size), mostly too low. That missed our marks, but beat predicting no change between like cases. HSE06's isotropic hyperfine couplings were a median of 22% from 9 measured ones. That missed our marks, but beat predicting no change between like cases."], "members": [{"member": "5.9 Å into the orthorhombic Hf₀.₅Zr₀.₅O₂ from interface 1, orthorhombic Hf₀.₅Zr₀.₅O₂(100) under amorphous SiO₂ (at O57, which was bonded to two Zr and one Hf)", "HSE06": 5.06, "HISS": 5.8, "TASK": 4.63, "r²SCAN": 4.21}, {"member": "3.0 Å into the orthorhombic Hf₀.₅Zr₀.₅O₂ from interface 1, orthorhombic Hf₀.₅Zr₀.₅O₂(100) under amorphous SiO₂ (at O98, which was bonded to two Hf and two Zr)", "note": "In r²SCAN charge +2 lies 1.63 eV lower, by its relaxation alone, once the defect has moved to a site nearby, which isn't counted here.", "HSE06": 5.08, "HISS": 5.81, "TASK": 4.64, "r²SCAN": 4.24}, {"member": "1.8 Å into the orthorhombic Hf₀.₅Zr₀.₅O₂ from interface 1, orthorhombic Hf₀.₅Zr₀.₅O₂(100) under amorphous SiO₂ (at O121, which was bonded to two Hf and one Zr)", "note": "In HSE06 these two charges are never the lowest together. In HSE06's charge +2 every held start rebonded, so that the defect left the site at which it was made, or spread into the glass. A level to a charge that stayed includes that rearrangement, which needn't be undone when the carrier returns.", "HSE06": 5.26, "HISS": 5.96, "TASK": 4.94, "r²SCAN": 4.43}, {"member": "0.3 Å into the orthorhombic Hf₀.₅Zr₀.₅O₂ from interface 1, orthorhombic Hf₀.₅Zr₀.₅O₂(100) under amorphous SiO₂ (at O233, which was bonded to one Hf, one Si and one Zr)", "HSE06": 5.02, "HISS": 5.72, "TASK": 4.62, "r²SCAN": 4.18}], "agreement": {"margin": 0.05, "HISS against HSE06": {"on_each_member's_sign": {"agree": 4, "disagree": 0}, "on_each_pair's_order": {"agree": 4, "disagree": 0, "too_close_to_tell": 2}, "mean_difference": 0.718, "mean_absolute_difference_as_percent_of_the_mean_size": 14.1, "mean_absolute_difference_in_changes_between_members_as_percent_of_their_mean_size": 20.3}, "TASK against HSE06": {"on_each_member's_sign": {"agree": 4, "disagree": 0}, "on_each_pair's_order": {"agree": 3, "disagree": 0, "too_close_to_tell": 3}, "mean_difference": -0.397, "mean_absolute_difference_as_percent_of_the_mean_size": 7.8, "mean_absolute_difference_in_changes_between_members_as_percent_of_their_mean_size": 52.7}, "r²SCAN against HSE06": {"on_each_member's_sign": {"agree": 4, "disagree": 0}, "on_each_pair's_order": {"agree": 4, "disagree": 0, "too_close_to_tell": 2}, "mean_difference": -0.84, "mean_absolute_difference_as_percent_of_the_mean_size": 16.5, "mean_absolute_difference_in_changes_between_members_as_percent_of_their_mean_size": 8.1}}}, {"quantity": "the level −1/−2, in eV over the valence edge of orthorhombic Hf₀.₅Zr₀.₅O₂", "methods_and_checks": ["Plane-wave PAW DFT, with waves that fade out about a cutoff of 510 eV and end at 561, the one k-point (¼, ¼, ¼) and 0.01 eV of Gaussian smearing. The meta-GGA r²SCAN and the screened hybrid HSE06 each relaxed all the atoms, at a fixed lattice. Each cell is a periodic stack of 200 to 350 atoms or so, and a charge's images are corrected for in a model of layered dielectrics. Each charge has the lowest form that a search found near that site with the charge kept at the defect. Where a level lies outside the stack's gap, one of its charges is only metastable, and may lie several eV over a form that gives its carrier to the bands. A layer's band edges are calculated apart, in the same functional on a k-mesh, and lined up by the potential at its inner atoms. They are the bulk material's, and lack a thin layer's confinement, though a monolayer's are those of the lone sheet. A crystal's have r²SCAN's shift from spin–orbit coupling, which nothing else has, and a glass's lie in the tails of its bands. Against 10 measured levels of dangling bonds at Si and SiC under SiO₂, HSE06 was 0.58 eV off on average (28% of the gap). That failed our check, as it did no better between like cases than predicting no change. On Si its +1/0 levels were on average 0.31 eV too low (28%), and its 0/−1 levels 0.13 eV too high (12%). On SiC those of a C adatom over a second-layer C, which may not be the measured centre, were 2.01 eV too high (62%). Against 46 measured levels of main-group defects in bulk crystals, placed in the middle of such stacks' channels, HSE06 gave a value for 43, and was 0.13 eV off on average (7% of the gap). That missed our marks, but beat predicting no change between like cases. Against 24 measured levels of transition metals placed likewise, HSE06 was 0.18 eV off on average (13% of the gap). That passed our check. Against 9 measured levels in insulators, which are less surely assigned, HSE06 gave a value for 7, and was 0.54 eV off on average (8% of the insulator's calculated gap), mostly too low. That missed our marks, but beat predicting no change between like cases. Against 36 measured valence offsets at insulators, HSE06 was 0.73 eV off on average (36% of their size), mostly too low. That missed our marks, but beat predicting no change between like cases. HSE06's isotropic hyperfine couplings were a median of 22% from 9 measured ones. That missed our marks, but beat predicting no change between like cases."], "members": [{"member": "5.9 Å into the orthorhombic Hf₀.₅Zr₀.₅O₂ from interface 1, orthorhombic Hf₀.₅Zr₀.₅O₂(100) under amorphous SiO₂ (at O57, which was bonded to two Zr and one Hf)", "HSE06": 5.14, "HISS": 5.95, "TASK": 4.66, "r²SCAN": 4.33}, {"member": "3.0 Å into the orthorhombic Hf₀.₅Zr₀.₅O₂ from interface 1, orthorhombic Hf₀.₅Zr₀.₅O₂(100) under amorphous SiO₂ (at O98, which was bonded to two Hf and two Zr)", "note": "In r²SCAN charge +2 lies 1.63 eV lower, by its relaxation alone, once the defect has moved to a site nearby, which isn't counted here.", "HSE06": 5.17, "HISS": 6.08, "TASK": 4.73, "r²SCAN": 4.32}, {"member": "1.8 Å into the orthorhombic Hf₀.₅Zr₀.₅O₂ from interface 1, orthorhombic Hf₀.₅Zr₀.₅O₂(100) under amorphous SiO₂ (at O121, which was bonded to two Hf and one Zr)", "note": "In HSE06 these two charges are never the lowest together. In HSE06's charge +2 every held start rebonded, so that the defect left the site at which it was made, or spread into the glass. A level to a charge that stayed includes that rearrangement, which needn't be undone when the carrier returns.", "HSE06": 5.03, "HISS": 5.87, "TASK": 4.69, "r²SCAN": 4.23}, {"member": "0.3 Å into the orthorhombic Hf₀.₅Zr₀.₅O₂ from interface 1, orthorhombic Hf₀.₅Zr₀.₅O₂(100) under amorphous SiO₂ (at O233, which was bonded to one Hf, one Si and one Zr)", "HSE06": 5.05, "HISS": 5.8, "TASK": 4.49, "r²SCAN": 4.27}], "agreement": {"margin": 0.05, "HISS against HSE06": {"on_each_member's_sign": {"agree": 4, "disagree": 0}, "on_each_pair's_order": {"agree": 4, "disagree": 0, "too_close_to_tell": 2}, "mean_difference": 0.828, "mean_absolute_difference_as_percent_of_the_mean_size": 16.2, "mean_absolute_difference_in_changes_between_members_as_percent_of_their_mean_size": 100.0}, "TASK against HSE06": {"on_each_member's_sign": {"agree": 4, "disagree": 0}, "on_each_pair's_order": {"agree": 2, "disagree": 0, "too_close_to_tell": 4}, "mean_difference": -0.455, "mean_absolute_difference_as_percent_of_the_mean_size": 8.9, "mean_absolute_difference_in_changes_between_members_as_percent_of_their_mean_size": 137.3}, "r²SCAN against HSE06": {"on_each_member's_sign": {"agree": 4, "disagree": 0}, "on_each_pair's_order": {"agree": 3, "disagree": 0, "too_close_to_tell": 3}, "mean_difference": -0.81, "mean_absolute_difference_as_percent_of_the_mean_size": 15.9, "mean_absolute_difference_in_changes_between_members_as_percent_of_their_mean_size": 43.1}}}, {"quantity": "the formation energy of charge +2, in eV, with atoms exchanged with their elements and the Fermi level at the valence edge of orthorhombic Hf₀.₅Zr₀.₅O₂", "methods_and_checks": ["Plane-wave PAW DFT, with waves that fade out about a cutoff of 510 eV and end at 561, the one k-point (¼, ¼, ¼) and 0.01 eV of Gaussian smearing. The meta-GGA r²SCAN and the screened hybrid HSE06 each relaxed all the atoms, at a fixed lattice. Each cell is a periodic stack of 200 to 350 atoms or so, and a charge's images are corrected for in a model of layered dielectrics. Each charge has the lowest form that a search found near that site with the charge kept at the defect. Where a level lies outside the stack's gap, one of its charges is only metastable, and may lie several eV over a form that gives its carrier to the bands. A layer's band edges are calculated apart, in the same functional on a k-mesh, and lined up by the potential at its inner atoms. They are the bulk material's, and lack a thin layer's confinement, though a monolayer's are those of the lone sheet. A crystal's have r²SCAN's shift from spin–orbit coupling, which nothing else has, and a glass's lie in the tails of its bands. Against 10 measured levels of dangling bonds at Si and SiC under SiO₂, HSE06 was 0.58 eV off on average (28% of the gap). That failed our check, as it did no better between like cases than predicting no change. On Si its +1/0 levels were on average 0.31 eV too low (28%), and its 0/−1 levels 0.13 eV too high (12%). On SiC those of a C adatom over a second-layer C, which may not be the measured centre, were 2.01 eV too high (62%). Against 46 measured levels of main-group defects in bulk crystals, placed in the middle of such stacks' channels, HSE06 gave a value for 43, and was 0.13 eV off on average (7% of the gap). That missed our marks, but beat predicting no change between like cases. Against 24 measured levels of transition metals placed likewise, HSE06 was 0.18 eV off on average (13% of the gap). That passed our check. Against 9 measured levels in insulators, which are less surely assigned, HSE06 gave a value for 7, and was 0.54 eV off on average (8% of the insulator's calculated gap), mostly too low. That missed our marks, but beat predicting no change between like cases. Against 36 measured valence offsets at insulators, HSE06 was 0.73 eV off on average (36% of their size), mostly too low. That missed our marks, but beat predicting no change between like cases. HSE06's isotropic hyperfine couplings were a median of 22% from 9 measured ones. That missed our marks, but beat predicting no change between like cases."], "members": [{"member": "5.9 Å into the orthorhombic Hf₀.₅Zr₀.₅O₂ from interface 1, orthorhombic Hf₀.₅Zr₀.₅O₂(100) under amorphous SiO₂ (at O57, which was bonded to two Zr and one Hf)", "HSE06": -1.25, "HISS": -2.1, "r²SCAN": 0.56}, {"member": "4.5 Å into the orthorhombic Hf₀.₅Zr₀.₅O₂ from interface 1, orthorhombic Hf₀.₅Zr₀.₅O₂(100) under amorphous SiO₂ (at O83, which was bonded to two Hf and one Zr)", "HSE06": -1.74, "HISS": -2.66, "r²SCAN": 0.06}, {"member": "3.0 Å into the orthorhombic Hf₀.₅Zr₀.₅O₂ from interface 1, orthorhombic Hf₀.₅Zr₀.₅O₂(100) under amorphous SiO₂ (at O98, which was bonded to two Hf and two Zr)", "note": "In r²SCAN charge +2 lies 1.63 eV lower, by its relaxation alone, once the defect has moved to a site nearby, which isn't counted here.", "HSE06": -1.93, "HISS": -2.91, "r²SCAN": -0.15}, {"member": "1.8 Å into the orthorhombic Hf₀.₅Zr₀.₅O₂ from interface 1, orthorhombic Hf₀.₅Zr₀.₅O₂(100) under amorphous SiO₂ (at O121, which was bonded to two Hf and one Zr)", "note": "In HSE06's charge +2 every held start rebonded, so that the defect left the site at which it was made, or spread into the glass. A level to a charge that stayed includes that rearrangement, which needn't be undone when the carrier returns.", "HSE06": -3.5, "HISS": -4.58, "r²SCAN": -1.73}, {"member": "0.7 Å into the orthorhombic Hf₀.₅Zr₀.₅O₂ from interface 1, orthorhombic Hf₀.₅Zr₀.₅O₂(100) under amorphous SiO₂ (at O137, which was bonded to one Hf and one Zr)", "HSE06": -2.86, "HISS": -3.83, "r²SCAN": -1.04}, {"member": "0.3 Å into the orthorhombic Hf₀.₅Zr₀.₅O₂ from interface 1, orthorhombic Hf₀.₅Zr₀.₅O₂(100) under amorphous SiO₂ (at O233, which was bonded to one Hf, one Si and one Zr)", "HSE06": -2.27, "HISS": -3.16, "r²SCAN": -0.46}, {"member": "0.6 Å into the amorphous SiO₂ from interface 1, orthorhombic Hf₀.₅Zr₀.₅O₂(100) under amorphous SiO₂ (at O145, which was bonded to one Hf and one Si)", "note": "In HSE06 these atoms have left their sites in the clean stack, by up to 2.1 Å: in charge +2, O135. The energies and levels of such a charge include that rearrangement. A cell of twice the area moves HSE06's energy of charge +2 by -0.24 eV, so the values aren't converged to better than that.", "HSE06": -3.34, "HISS": -4.29, "r²SCAN": -1.41}, {"member": "1.9 Å into the amorphous SiO₂ from interface 1, orthorhombic Hf₀.₅Zr₀.₅O₂(100) under amorphous SiO₂ (at O254, which was bonded to two Si)", "note": "In HSE06's charge +2 every held start rebonded, so that the defect left the site at which it was made, or spread into the glass. A level to a charge that stayed includes that rearrangement, which needn't be undone when the carrier returns. In r²SCAN charge +2 lies 0.37 eV lower, by its relaxation alone, once the defect has moved to a site nearby, which isn't counted here. In charge +2 the atoms ended in different forms in HSE06 and r²SCAN, so part of their difference is one of structure. In HSE06's charge +2 the atoms that have moved or rebonded reach nearly or right across the cell, so that form may need its own periodic images. ", "HSE06": 0.01, "HISS": -0.72, "r²SCAN": 2.27}, {"member": "3.0 Å into the amorphous SiO₂ from interface 1, orthorhombic Hf₀.₅Zr₀.₅O₂(100) under amorphous SiO₂ (at O235, which was bonded to two Si)", "HSE06": 0.84, "HISS": -0.04, "r²SCAN": 2.63}, {"member": "4.4 Å into the amorphous SiO₂ from interface 1, orthorhombic Hf₀.₅Zr₀.₅O₂(100) under amorphous SiO₂ (at O253, which was bonded to two Si)", "note": "A cell of twice the area moves HSE06's energy of charge +2 by +0.17 eV, so the values aren't converged to better than that.", "HSE06": -2.56, "HISS": -3.56, "r²SCAN": -0.86}, {"member": "5.7 Å into the amorphous SiO₂ from interface 1, orthorhombic Hf₀.₅Zr₀.₅O₂(100) under amorphous SiO₂ (at O149, which was bonded to two Si)", "note": "In HSE06 these atoms have left their sites in the clean stack, by up to 2.1 Å: in charge +2 and +1, O196. The energies and levels of such a charge include that rearrangement. In HSE06's charge +2 and +1 the stack has rebonded well beyond the defect, and an atom over 5 Å away has moved by over 1 Å. Its energy and levels include that rearrangement.", "HSE06": -0.6, "HISS": -1.42}]}, {"quantity": "the formation energy of charge +1, in eV, with atoms exchanged with their elements and the Fermi level at the valence edge of orthorhombic Hf₀.₅Zr₀.₅O₂", "methods_and_checks": ["Plane-wave PAW DFT, with waves that fade out about a cutoff of 510 eV and end at 561, the one k-point (¼, ¼, ¼) and 0.01 eV of Gaussian smearing. The meta-GGA r²SCAN and the screened hybrid HSE06 each relaxed all the atoms, at a fixed lattice. Each cell is a periodic stack of 200 to 350 atoms or so, and a charge's images are corrected for in a model of layered dielectrics. Each charge has the lowest form that a search found near that site with the charge kept at the defect. Where a level lies outside the stack's gap, one of its charges is only metastable, and may lie several eV over a form that gives its carrier to the bands. A layer's band edges are calculated apart, in the same functional on a k-mesh, and lined up by the potential at its inner atoms. They are the bulk material's, and lack a thin layer's confinement, though a monolayer's are those of the lone sheet. A crystal's have r²SCAN's shift from spin–orbit coupling, which nothing else has, and a glass's lie in the tails of its bands. Against 10 measured levels of dangling bonds at Si and SiC under SiO₂, HSE06 was 0.58 eV off on average (28% of the gap). That failed our check, as it did no better between like cases than predicting no change. On Si its +1/0 levels were on average 0.31 eV too low (28%), and its 0/−1 levels 0.13 eV too high (12%). On SiC those of a C adatom over a second-layer C, which may not be the measured centre, were 2.01 eV too high (62%). Against 46 measured levels of main-group defects in bulk crystals, placed in the middle of such stacks' channels, HSE06 gave a value for 43, and was 0.13 eV off on average (7% of the gap). That missed our marks, but beat predicting no change between like cases. Against 24 measured levels of transition metals placed likewise, HSE06 was 0.18 eV off on average (13% of the gap). That passed our check. Against 9 measured levels in insulators, which are less surely assigned, HSE06 gave a value for 7, and was 0.54 eV off on average (8% of the insulator's calculated gap), mostly too low. That missed our marks, but beat predicting no change between like cases. Against 36 measured valence offsets at insulators, HSE06 was 0.73 eV off on average (36% of their size), mostly too low. That missed our marks, but beat predicting no change between like cases. HSE06's isotropic hyperfine couplings were a median of 22% from 9 measured ones. That missed our marks, but beat predicting no change between like cases."], "members": [{"member": "5.9 Å into the orthorhombic Hf₀.₅Zr₀.₅O₂ from interface 1, orthorhombic Hf₀.₅Zr₀.₅O₂(100) under amorphous SiO₂ (at O57, which was bonded to two Zr and one Hf)", "HSE06": 2.39, "HISS": 2.15, "r²SCAN": 3.38}, {"member": "4.5 Å into the orthorhombic Hf₀.₅Zr₀.₅O₂ from interface 1, orthorhombic Hf₀.₅Zr₀.₅O₂(100) under amorphous SiO₂ (at O83, which was bonded to two Hf and one Zr)", "HSE06": 2.26, "HISS": 2.01, "r²SCAN": 3.28}, {"member": "3.0 Å into the orthorhombic Hf₀.₅Zr₀.₅O₂ from interface 1, orthorhombic Hf₀.₅Zr₀.₅O₂(100) under amorphous SiO₂ (at O98, which was bonded to two Hf and two Zr)", "note": "In r²SCAN charge +2 lies 1.63 eV lower, by its relaxation alone, once the defect has moved to a site nearby, which isn't counted here.", "HSE06": 2.13, "HISS": 1.85, "r²SCAN": 3.13}, {"member": "1.8 Å into the orthorhombic Hf₀.₅Zr₀.₅O₂ from interface 1, orthorhombic Hf₀.₅Zr₀.₅O₂(100) under amorphous SiO₂ (at O121, which was bonded to two Hf and one Zr)", "note": "In HSE06's charge +2 every held start rebonded, so that the defect left the site at which it was made, or spread into the glass. A level to a charge that stayed includes that rearrangement, which needn't be undone when the carrier returns.", "HSE06": 2.41, "HISS": 2.13, "r²SCAN": 3.34}, {"member": "0.7 Å into the orthorhombic Hf₀.₅Zr₀.₅O₂ from interface 1, orthorhombic Hf₀.₅Zr₀.₅O₂(100) under amorphous SiO₂ (at O137, which was bonded to one Hf and one Zr)", "HSE06": 1.56, "HISS": 1.22, "r²SCAN": 2.54}, {"member": "0.3 Å into the orthorhombic Hf₀.₅Zr₀.₅O₂ from interface 1, orthorhombic Hf₀.₅Zr₀.₅O₂(100) under amorphous SiO₂ (at O233, which was bonded to one Hf, one Si and one Zr)", "HSE06": 2.37, "HISS": 2.15, "r²SCAN": 3.31}, {"member": "0.6 Å into the amorphous SiO₂ from interface 1, orthorhombic Hf₀.₅Zr₀.₅O₂(100) under amorphous SiO₂ (at O145, which was bonded to one Hf and one Si)", "note": "In HSE06 these atoms have left their sites in the clean stack, by up to 2.1 Å: in charge +2, O135. The energies and levels of such a charge include that rearrangement. A cell of twice the area moves HSE06's energy of charge +2 by -0.24 eV, so the values aren't converged to better than that.", "HSE06": 2.27, "HISS": 1.97, "r²SCAN": 3.21}, {"member": "1.9 Å into the amorphous SiO₂ from interface 1, orthorhombic Hf₀.₅Zr₀.₅O₂(100) under amorphous SiO₂ (at O254, which was bonded to two Si)", "note": "In HSE06's charge +2 every held start rebonded, so that the defect left the site at which it was made, or spread into the glass. A level to a charge that stayed includes that rearrangement, which needn't be undone when the carrier returns. In r²SCAN charge +2 lies 0.37 eV lower, by its relaxation alone, once the defect has moved to a site nearby, which isn't counted here. In charge +2 the atoms ended in different forms in HSE06 and r²SCAN, so part of their difference is one of structure. In HSE06's charge +2 the atoms that have moved or rebonded reach nearly or right across the cell, so that form may need its own periodic images. ", "HSE06": 3.72, "HISS": 3.48, "r²SCAN": 4.64}, {"member": "3.0 Å into the amorphous SiO₂ from interface 1, orthorhombic Hf₀.₅Zr₀.₅O₂(100) under amorphous SiO₂ (at O235, which was bonded to two Si)", "HSE06": 3.62, "HISS": 3.4, "r²SCAN": 4.47}, {"member": "4.4 Å into the amorphous SiO₂ from interface 1, orthorhombic Hf₀.₅Zr₀.₅O₂(100) under amorphous SiO₂ (at O253, which was bonded to two Si)", "note": "A cell of twice the area moves HSE06's energy of charge +2 by +0.17 eV, so the values aren't converged to better than that.", "HSE06": 1.64, "HISS": 1.32, "r²SCAN": 2.53}, {"member": "5.7 Å into the amorphous SiO₂ from interface 1, orthorhombic Hf₀.₅Zr₀.₅O₂(100) under amorphous SiO₂ (at O149, which was bonded to two Si)", "note": "In HSE06 these atoms have left their sites in the clean stack, by up to 2.1 Å: in charge +2 and +1, O196. The energies and levels of such a charge include that rearrangement. In HSE06's charge +2 and +1 the stack has rebonded well beyond the defect, and an atom over 5 Å away has moved by over 1 Å. Its energy and levels include that rearrangement.", "HSE06": 2.57, "HISS": 2.33, "r²SCAN": 3.39}], "agreement": {"margin": 0.05, "all methods": {"on_each_member's_sign": {"agree": 11, "disagree": 0}, "on_each_pair's_order": {"agree": 47, "disagree": 0, "too_close_to_tell": 8}}, "HISS against HSE06": {"on_each_member's_sign": {"agree": 11, "disagree": 0}, "on_each_pair's_order": {"agree": 51, "disagree": 0, "too_close_to_tell": 4}, "mean_difference": -0.266, "mean_absolute_difference_as_percent_of_the_mean_size": 10.9, "mean_absolute_difference_in_changes_between_members_as_percent_of_their_mean_size": 6.4}, "r²SCAN against HSE06": {"on_each_member's_sign": {"agree": 11, "disagree": 0}, "on_each_pair's_order": {"agree": 47, "disagree": 0, "too_close_to_tell": 8}, "mean_difference": 0.935, "mean_absolute_difference_as_percent_of_the_mean_size": 38.2, "mean_absolute_difference_in_changes_between_members_as_percent_of_their_mean_size": 9.9}}}, {"quantity": "the formation energy of charge 0, in eV, with atoms exchanged with their elements", "methods_and_checks": ["Plane-wave PAW DFT, with waves that fade out about a cutoff of 510 eV and end at 561, the one k-point (¼, ¼, ¼) and 0.01 eV of Gaussian smearing. The meta-GGA r²SCAN and the screened hybrid HSE06 each relaxed all the atoms, at a fixed lattice. Each cell is a periodic stack of 200 to 350 atoms or so, and a charge's images are corrected for in a model of layered dielectrics. Each charge has the lowest form that a search found near that site with the charge kept at the defect. Where a level lies outside the stack's gap, one of its charges is only metastable, and may lie several eV over a form that gives its carrier to the bands. A layer's band edges are calculated apart, in the same functional on a k-mesh, and lined up by the potential at its inner atoms. They are the bulk material's, and lack a thin layer's confinement, though a monolayer's are those of the lone sheet. A crystal's have r²SCAN's shift from spin–orbit coupling, which nothing else has, and a glass's lie in the tails of its bands. Against 10 measured levels of dangling bonds at Si and SiC under SiO₂, HSE06 was 0.58 eV off on average (28% of the gap). That failed our check, as it did no better between like cases than predicting no change. On Si its +1/0 levels were on average 0.31 eV too low (28%), and its 0/−1 levels 0.13 eV too high (12%). On SiC those of a C adatom over a second-layer C, which may not be the measured centre, were 2.01 eV too high (62%). Against 46 measured levels of main-group defects in bulk crystals, placed in the middle of such stacks' channels, HSE06 gave a value for 43, and was 0.13 eV off on average (7% of the gap). That missed our marks, but beat predicting no change between like cases. Against 24 measured levels of transition metals placed likewise, HSE06 was 0.18 eV off on average (13% of the gap). That passed our check. Against 9 measured levels in insulators, which are less surely assigned, HSE06 gave a value for 7, and was 0.54 eV off on average (8% of the insulator's calculated gap), mostly too low. That missed our marks, but beat predicting no change between like cases. Against 36 measured valence offsets at insulators, HSE06 was 0.73 eV off on average (36% of their size), mostly too low. That missed our marks, but beat predicting no change between like cases. HSE06's isotropic hyperfine couplings were a median of 22% from 9 measured ones. That missed our marks, but beat predicting no change between like cases."], "members": [{"member": "5.9 Å into the orthorhombic Hf₀.₅Zr₀.₅O₂ from interface 1, orthorhombic Hf₀.₅Zr₀.₅O₂(100) under amorphous SiO₂ (at O57, which was bonded to two Zr and one Hf)", "HSE06": 6.47, "HISS": 6.88, "r²SCAN": 6.71}, {"member": "4.5 Å into the orthorhombic Hf₀.₅Zr₀.₅O₂ from interface 1, orthorhombic Hf₀.₅Zr₀.₅O₂(100) under amorphous SiO₂ (at O83, which was bonded to two Hf and one Zr)", "HSE06": 6.45, "HISS": 6.87, "r²SCAN": 6.73}, {"member": "3.0 Å into the orthorhombic Hf₀.₅Zr₀.₅O₂ from interface 1, orthorhombic Hf₀.₅Zr₀.₅O₂(100) under amorphous SiO₂ (at O98, which was bonded to two Hf and two Zr)", "note": "In r²SCAN charge +2 lies 1.63 eV lower, by its relaxation alone, once the defect has moved to a site nearby, which isn't counted here.", "HSE06": 6.27, "HISS": 6.69, "r²SCAN": 6.54}, {"member": "1.8 Å into the orthorhombic Hf₀.₅Zr₀.₅O₂ from interface 1, orthorhombic Hf₀.₅Zr₀.₅O₂(100) under amorphous SiO₂ (at O121, which was bonded to two Hf and one Zr)", "note": "In HSE06's charge +2 every held start rebonded, so that the defect left the site at which it was made, or spread into the glass. A level to a charge that stayed includes that rearrangement, which needn't be undone when the carrier returns.", "HSE06": 6.39, "HISS": 6.8, "r²SCAN": 6.66}, {"member": "0.7 Å into the orthorhombic Hf₀.₅Zr₀.₅O₂ from interface 1, orthorhombic Hf₀.₅Zr₀.₅O₂(100) under amorphous SiO₂ (at O137, which was bonded to one Hf and one Zr)", "HSE06": 6.44, "HISS": 6.8, "r²SCAN": 6.65}, {"member": "0.3 Å into the orthorhombic Hf₀.₅Zr₀.₅O₂ from interface 1, orthorhombic Hf₀.₅Zr₀.₅O₂(100) under amorphous SiO₂ (at O233, which was bonded to one Hf, one Si and one Zr)", "HSE06": 5.44, "HISS": 5.92, "r²SCAN": 5.62}, {"member": "0.6 Å into the amorphous SiO₂ from interface 1, orthorhombic Hf₀.₅Zr₀.₅O₂(100) under amorphous SiO₂ (at O145, which was bonded to one Hf and one Si)", "note": "In HSE06 these atoms have left their sites in the clean stack, by up to 2.1 Å: in charge +2, O135. The energies and levels of such a charge include that rearrangement. A cell of twice the area moves HSE06's energy of charge +2 by -0.24 eV, so the values aren't converged to better than that.", "HSE06": 5.04, "HISS": 5.48, "r²SCAN": 5.28}, {"member": "1.9 Å into the amorphous SiO₂ from interface 1, orthorhombic Hf₀.₅Zr₀.₅O₂(100) under amorphous SiO₂ (at O254, which was bonded to two Si)", "note": "In HSE06's charge +2 every held start rebonded, so that the defect left the site at which it was made, or spread into the glass. A level to a charge that stayed includes that rearrangement, which needn't be undone when the carrier returns. In r²SCAN charge +2 lies 0.37 eV lower, by its relaxation alone, once the defect has moved to a site nearby, which isn't counted here. In charge +2 the atoms ended in different forms in HSE06 and r²SCAN, so part of their difference is one of structure. In HSE06's charge +2 the atoms that have moved or rebonded reach nearly or right across the cell, so that form may need its own periodic images. ", "HSE06": 4.87, "HISS": 5.32, "r²SCAN": 4.97}, {"member": "3.0 Å into the amorphous SiO₂ from interface 1, orthorhombic Hf₀.₅Zr₀.₅O₂(100) under amorphous SiO₂ (at O235, which was bonded to two Si)", "HSE06": 5.44, "HISS": 5.83, "r²SCAN": 5.63}, {"member": "4.4 Å into the amorphous SiO₂ from interface 1, orthorhombic Hf₀.₅Zr₀.₅O₂(100) under amorphous SiO₂ (at O253, which was bonded to two Si)", "note": "A cell of twice the area moves HSE06's energy of charge +2 by +0.17 eV, so the values aren't converged to better than that.", "HSE06": 5.8, "HISS": 6.31, "r²SCAN": 5.96}, {"member": "5.7 Å into the amorphous SiO₂ from interface 1, orthorhombic Hf₀.₅Zr₀.₅O₂(100) under amorphous SiO₂ (at O149, which was bonded to two Si)", "note": "In HSE06 these atoms have left their sites in the clean stack, by up to 2.1 Å: in charge +2 and +1, O196. The energies and levels of such a charge include that rearrangement. In HSE06's charge +2 and +1 the stack has rebonded well beyond the defect, and an atom over 5 Å away has moved by over 1 Å. Its energy and levels include that rearrangement.", "HSE06": 5.41, "HISS": 5.8, "r²SCAN": 5.62}], "agreement": {"margin": 0.05, "all methods": {"on_each_member's_sign": {"agree": 11, "disagree": 0}, "on_each_pair's_order": {"agree": 47, "disagree": 0, "too_close_to_tell": 8}}, "HISS against HSE06": {"on_each_member's_sign": {"agree": 11, "disagree": 0}, "on_each_pair's_order": {"agree": 48, "disagree": 0, "too_close_to_tell": 7}, "mean_difference": 0.425, "mean_absolute_difference_as_percent_of_the_mean_size": 7.3, "mean_absolute_difference_in_changes_between_members_as_percent_of_their_mean_size": 7.0}, "r²SCAN against HSE06": {"on_each_member's_sign": {"agree": 11, "disagree": 0}, "on_each_pair's_order": {"agree": 47, "disagree": 0, "too_close_to_tell": 8}, "mean_difference": 0.214, "mean_absolute_difference_as_percent_of_the_mean_size": 3.7, "mean_absolute_difference_in_changes_between_members_as_percent_of_their_mean_size": 8.9}}}, {"quantity": "the formation energy of charge −1, in eV, with atoms exchanged with their elements and the Fermi level at the valence edge of orthorhombic Hf₀.₅Zr₀.₅O₂", "methods_and_checks": ["Plane-wave PAW DFT, with waves that fade out about a cutoff of 510 eV and end at 561, the one k-point (¼, ¼, ¼) and 0.01 eV of Gaussian smearing. The meta-GGA r²SCAN and the screened hybrid HSE06 each relaxed all the atoms, at a fixed lattice. Each cell is a periodic stack of 200 to 350 atoms or so, and a charge's images are corrected for in a model of layered dielectrics. Each charge has the lowest form that a search found near that site with the charge kept at the defect. Where a level lies outside the stack's gap, one of its charges is only metastable, and may lie several eV over a form that gives its carrier to the bands. A layer's band edges are calculated apart, in the same functional on a k-mesh, and lined up by the potential at its inner atoms. They are the bulk material's, and lack a thin layer's confinement, though a monolayer's are those of the lone sheet. A crystal's have r²SCAN's shift from spin–orbit coupling, which nothing else has, and a glass's lie in the tails of its bands. Against 10 measured levels of dangling bonds at Si and SiC under SiO₂, HSE06 was 0.58 eV off on average (28% of the gap). That failed our check, as it did no better between like cases than predicting no change. On Si its +1/0 levels were on average 0.31 eV too low (28%), and its 0/−1 levels 0.13 eV too high (12%). On SiC those of a C adatom over a second-layer C, which may not be the measured centre, were 2.01 eV too high (62%). Against 46 measured levels of main-group defects in bulk crystals, placed in the middle of such stacks' channels, HSE06 gave a value for 43, and was 0.13 eV off on average (7% of the gap). That missed our marks, but beat predicting no change between like cases. Against 24 measured levels of transition metals placed likewise, HSE06 was 0.18 eV off on average (13% of the gap). That passed our check. Against 9 measured levels in insulators, which are less surely assigned, HSE06 gave a value for 7, and was 0.54 eV off on average (8% of the insulator's calculated gap), mostly too low. That missed our marks, but beat predicting no change between like cases. Against 36 measured valence offsets at insulators, HSE06 was 0.73 eV off on average (36% of their size), mostly too low. That missed our marks, but beat predicting no change between like cases. HSE06's isotropic hyperfine couplings were a median of 22% from 9 measured ones. That missed our marks, but beat predicting no change between like cases."], "members": [{"member": "5.9 Å into the orthorhombic Hf₀.₅Zr₀.₅O₂ from interface 1, orthorhombic Hf₀.₅Zr₀.₅O₂(100) under amorphous SiO₂ (at O57, which was bonded to two Zr and one Hf)", "HSE06": 11.53, "HISS": 12.68, "r²SCAN": 10.92}, {"member": "3.0 Å into the orthorhombic Hf₀.₅Zr₀.₅O₂ from interface 1, orthorhombic Hf₀.₅Zr₀.₅O₂(100) under amorphous SiO₂ (at O98, which was bonded to two Hf and two Zr)", "note": "In r²SCAN charge +2 lies 1.63 eV lower, by its relaxation alone, once the defect has moved to a site nearby, which isn't counted here.", "HSE06": 11.35, "HISS": 12.5, "r²SCAN": 10.77}, {"member": "1.8 Å into the orthorhombic Hf₀.₅Zr₀.₅O₂ from interface 1, orthorhombic Hf₀.₅Zr₀.₅O₂(100) under amorphous SiO₂ (at O121, which was bonded to two Hf and one Zr)", "note": "In HSE06's charge +2 every held start rebonded, so that the defect left the site at which it was made, or spread into the glass. A level to a charge that stayed includes that rearrangement, which needn't be undone when the carrier returns.", "HSE06": 11.65, "HISS": 12.76, "r²SCAN": 11.09}, {"member": "0.3 Å into the orthorhombic Hf₀.₅Zr₀.₅O₂ from interface 1, orthorhombic Hf₀.₅Zr₀.₅O₂(100) under amorphous SiO₂ (at O233, which was bonded to one Hf, one Si and one Zr)", "HSE06": 10.47, "HISS": 11.64, "r²SCAN": 9.8}], "agreement": {"margin": 0.05, "all methods": {"on_each_member's_sign": {"agree": 4, "disagree": 0}, "on_each_pair's_order": {"agree": 6, "disagree": 0}}, "HISS against HSE06": {"on_each_member's_sign": {"agree": 4, "disagree": 0}, "on_each_pair's_order": {"agree": 6, "disagree": 0}, "mean_difference": 1.15, "mean_absolute_difference_as_percent_of_the_mean_size": 10.2, "mean_absolute_difference_in_changes_between_members_as_percent_of_their_mean_size": 4.8}, "r²SCAN against HSE06": {"on_each_member's_sign": {"agree": 4, "disagree": 0}, "on_each_pair's_order": {"agree": 6, "disagree": 0}, "mean_difference": -0.605, "mean_absolute_difference_as_percent_of_the_mean_size": 5.4, "mean_absolute_difference_in_changes_between_members_as_percent_of_their_mean_size": 9.7}}}, {"quantity": "the formation energy of charge −2, in eV, with atoms exchanged with their elements and the Fermi level at the valence edge of orthorhombic Hf₀.₅Zr₀.₅O₂", "methods_and_checks": ["Plane-wave PAW DFT, with waves that fade out about a cutoff of 510 eV and end at 561, the one k-point (¼, ¼, ¼) and 0.01 eV of Gaussian smearing. The meta-GGA r²SCAN and the screened hybrid HSE06 each relaxed all the atoms, at a fixed lattice. Each cell is a periodic stack of 200 to 350 atoms or so, and a charge's images are corrected for in a model of layered dielectrics. Each charge has the lowest form that a search found near that site with the charge kept at the defect. Where a level lies outside the stack's gap, one of its charges is only metastable, and may lie several eV over a form that gives its carrier to the bands. A layer's band edges are calculated apart, in the same functional on a k-mesh, and lined up by the potential at its inner atoms. They are the bulk material's, and lack a thin layer's confinement, though a monolayer's are those of the lone sheet. A crystal's have r²SCAN's shift from spin–orbit coupling, which nothing else has, and a glass's lie in the tails of its bands. Against 10 measured levels of dangling bonds at Si and SiC under SiO₂, HSE06 was 0.58 eV off on average (28% of the gap). That failed our check, as it did no better between like cases than predicting no change. On Si its +1/0 levels were on average 0.31 eV too low (28%), and its 0/−1 levels 0.13 eV too high (12%). On SiC those of a C adatom over a second-layer C, which may not be the measured centre, were 2.01 eV too high (62%). Against 46 measured levels of main-group defects in bulk crystals, placed in the middle of such stacks' channels, HSE06 gave a value for 43, and was 0.13 eV off on average (7% of the gap). That missed our marks, but beat predicting no change between like cases. Against 24 measured levels of transition metals placed likewise, HSE06 was 0.18 eV off on average (13% of the gap). That passed our check. Against 9 measured levels in insulators, which are less surely assigned, HSE06 gave a value for 7, and was 0.54 eV off on average (8% of the insulator's calculated gap), mostly too low. That missed our marks, but beat predicting no change between like cases. Against 36 measured valence offsets at insulators, HSE06 was 0.73 eV off on average (36% of their size), mostly too low. That missed our marks, but beat predicting no change between like cases. HSE06's isotropic hyperfine couplings were a median of 22% from 9 measured ones. That missed our marks, but beat predicting no change between like cases."], "members": [{"member": "5.9 Å into the orthorhombic Hf₀.₅Zr₀.₅O₂ from interface 1, orthorhombic Hf₀.₅Zr₀.₅O₂(100) under amorphous SiO₂ (at O57, which was bonded to two Zr and one Hf)", "HSE06": 16.66, "HISS": 18.63, "r²SCAN": 15.26}, {"member": "3.0 Å into the orthorhombic Hf₀.₅Zr₀.₅O₂ from interface 1, orthorhombic Hf₀.₅Zr₀.₅O₂(100) under amorphous SiO₂ (at O98, which was bonded to two Hf and two Zr)", "note": "In r²SCAN charge +2 lies 1.63 eV lower, by its relaxation alone, once the defect has moved to a site nearby, which isn't counted here.", "HSE06": 16.53, "HISS": 18.58, "r²SCAN": 15.09}, {"member": "1.8 Å into the orthorhombic Hf₀.₅Zr₀.₅O₂ from interface 1, orthorhombic Hf₀.₅Zr₀.₅O₂(100) under amorphous SiO₂ (at O121, which was bonded to two Hf and one Zr)", "note": "In HSE06's charge +2 every held start rebonded, so that the defect left the site at which it was made, or spread into the glass. A level to a charge that stayed includes that rearrangement, which needn't be undone when the carrier returns.", "HSE06": 16.68, "HISS": 18.63, "r²SCAN": 15.32}, {"member": "0.3 Å into the orthorhombic Hf₀.₅Zr₀.₅O₂ from interface 1, orthorhombic Hf₀.₅Zr₀.₅O₂(100) under amorphous SiO₂ (at O233, which was bonded to one Hf, one Si and one Zr)", "HSE06": 15.52, "HISS": 17.44, "r²SCAN": 14.07}], "agreement": {"margin": 0.05, "all methods": {"on_each_member's_sign": {"agree": 4, "disagree": 0}, "on_each_pair's_order": {"agree": 3, "disagree": 0, "too_close_to_tell": 3}}, "HISS against HSE06": {"on_each_member's_sign": {"agree": 4, "disagree": 0}, "on_each_pair's_order": {"agree": 3, "disagree": 0, "too_close_to_tell": 3}, "mean_difference": 1.97, "mean_absolute_difference_as_percent_of_the_mean_size": 12.1, "mean_absolute_difference_in_changes_between_members_as_percent_of_their_mean_size": 11.4}, "r²SCAN against HSE06": {"on_each_member's_sign": {"agree": 4, "disagree": 0}, "on_each_pair's_order": {"agree": 5, "disagree": 0, "too_close_to_tell": 1}, "mean_difference": -1.41, "mean_absolute_difference_as_percent_of_the_mean_size": 8.6, "mean_absolute_difference_in_changes_between_members_as_percent_of_their_mean_size": 8.6}}}, {"quantity": "the level +2/0, in eV over the valence edge of orthorhombic Hf₀.₅Zr₀.₅O₂", "methods_and_checks": ["Plane-wave PAW DFT, with waves that fade out about a cutoff of 510 eV and end at 561, the one k-point (¼, ¼, ¼) and 0.01 eV of Gaussian smearing. The meta-GGA r²SCAN and the screened hybrid HSE06 each relaxed all the atoms, at a fixed lattice. Each cell is a periodic stack of 200 to 350 atoms or so, and a charge's images are corrected for in a model of layered dielectrics. Each charge has the lowest form that a search found near that site with the charge kept at the defect. Where a level lies outside the stack's gap, one of its charges is only metastable, and may lie several eV over a form that gives its carrier to the bands. A layer's band edges are calculated apart, in the same functional on a k-mesh, and lined up by the potential at its inner atoms. They are the bulk material's, and lack a thin layer's confinement, though a monolayer's are those of the lone sheet. A crystal's have r²SCAN's shift from spin–orbit coupling, which nothing else has, and a glass's lie in the tails of its bands. Against 10 measured levels of dangling bonds at Si and SiC under SiO₂, HSE06 was 0.58 eV off on average (28% of the gap). That failed our check, as it did no better between like cases than predicting no change. On Si its +1/0 levels were on average 0.31 eV too low (28%), and its 0/−1 levels 0.13 eV too high (12%). On SiC those of a C adatom over a second-layer C, which may not be the measured centre, were 2.01 eV too high (62%). Against 46 measured levels of main-group defects in bulk crystals, placed in the middle of such stacks' channels, HSE06 gave a value for 43, and was 0.13 eV off on average (7% of the gap). That missed our marks, but beat predicting no change between like cases. Against 24 measured levels of transition metals placed likewise, HSE06 was 0.18 eV off on average (13% of the gap). That passed our check. Against 9 measured levels in insulators, which are less surely assigned, HSE06 gave a value for 7, and was 0.54 eV off on average (8% of the insulator's calculated gap), mostly too low. That missed our marks, but beat predicting no change between like cases. Against 36 measured valence offsets at insulators, HSE06 was 0.73 eV off on average (36% of their size), mostly too low. That missed our marks, but beat predicting no change between like cases. HSE06's isotropic hyperfine couplings were a median of 22% from 9 measured ones. That missed our marks, but beat predicting no change between like cases."], "members": [{"member": "1.8 Å into the orthorhombic Hf₀.₅Zr₀.₅O₂ from interface 1, orthorhombic Hf₀.₅Zr₀.₅O₂(100) under amorphous SiO₂ (at O121, which was bonded to two Hf and one Zr)", "note": "In HSE06's charge +2 every held start rebonded, so that the defect left the site at which it was made, or spread into the glass. A level to a charge that stayed includes that rearrangement, which needn't be undone when the carrier returns.", "HSE06": 4.95, "HISS": 5.69, "TASK": 4.54, "r²SCAN": 4.2}, {"member": "0.3 Å into the orthorhombic Hf₀.₅Zr₀.₅O₂ from interface 1, orthorhombic Hf₀.₅Zr₀.₅O₂(100) under amorphous SiO₂ (at O233, which was bonded to one Hf, one Si and one Zr)", "HSE06": 3.86, "HISS": 4.54, "TASK": 3.46, "r²SCAN": 3.04}, {"member": "0.6 Å into the amorphous SiO₂ from interface 1, orthorhombic Hf₀.₅Zr₀.₅O₂(100) under amorphous SiO₂ (at O145, which was bonded to one Hf and one Si)", "note": "In HSE06 these atoms have left their sites in the clean stack, by up to 2.1 Å: in charge +2, O135. The energies and levels of such a charge include that rearrangement. A cell of twice the area moves HSE06's energy of charge +2 by -0.24 eV, so the values aren't converged to better than that.", "HSE06": 4.19, "HISS": 4.89, "TASK": 3.93, "r²SCAN": 3.35}, {"member": "1.9 Å into the amorphous SiO₂ from interface 1, orthorhombic Hf₀.₅Zr₀.₅O₂(100) under amorphous SiO₂ (at O254, which was bonded to two Si)", "note": "In HSE06's charge +2 every held start rebonded, so that the defect left the site at which it was made, or spread into the glass. A level to a charge that stayed includes that rearrangement, which needn't be undone when the carrier returns. In r²SCAN charge +2 lies 0.37 eV lower, by its relaxation alone, once the defect has moved to a site nearby, which isn't counted here. In charge +2 the atoms ended in different forms in HSE06 and r²SCAN, so part of their difference is one of structure. In HSE06's charge +2 the atoms that have moved or rebonded reach nearly or right across the cell, so that form may need its own periodic images. ", "HSE06": 2.43, "HISS": 3.02, "TASK": 2.0, "r²SCAN": 1.35}, {"member": "3.0 Å into the amorphous SiO₂ from interface 1, orthorhombic Hf₀.₅Zr₀.₅O₂(100) under amorphous SiO₂ (at O235, which was bonded to two Si)", "HSE06": 2.3, "HISS": 2.93, "TASK": 1.83, "r²SCAN": 1.5}, {"member": "4.4 Å into the amorphous SiO₂ from interface 1, orthorhombic Hf₀.₅Zr₀.₅O₂(100) under amorphous SiO₂ (at O253, which was bonded to two Si)", "note": "A cell of twice the area moves HSE06's energy of charge +2 by +0.17 eV, so the values aren't converged to better than that.", "HSE06": 4.18, "HISS": 4.94, "TASK": 3.77, "r²SCAN": 3.41}, {"member": "5.7 Å into the amorphous SiO₂ from interface 1, orthorhombic Hf₀.₅Zr₀.₅O₂(100) under amorphous SiO₂ (at O149, which was bonded to two Si)", "note": "In HSE06 these atoms have left their sites in the clean stack, by up to 2.1 Å: in charge +2 and +1, O196. The energies and levels of such a charge include that rearrangement. In HSE06's charge +2 and +1 the stack has rebonded well beyond the defect, and an atom over 5 Å away has moved by over 1 Å. Its energy and levels include that rearrangement.", "HSE06": 3.0, "HISS": 3.61, "TASK": 2.93, "r²SCAN": 2.27}], "agreement": {"margin": 0.05, "HISS against HSE06": {"on_each_member's_sign": {"agree": 7, "disagree": 0}, "on_each_pair's_order": {"agree": 20, "disagree": 0, "too_close_to_tell": 1}, "mean_difference": 0.673, "mean_absolute_difference_as_percent_of_the_mean_size": 18.9, "mean_absolute_difference_in_changes_between_members_as_percent_of_their_mean_size": 6.6}, "TASK against HSE06": {"on_each_member's_sign": {"agree": 7, "disagree": 0}, "on_each_pair's_order": {"agree": 20, "disagree": 0, "too_close_to_tell": 1}, "mean_difference": -0.35, "mean_absolute_difference_as_percent_of_the_mean_size": 9.8, "mean_absolute_difference_in_changes_between_members_as_percent_of_their_mean_size": 12.3}, "r²SCAN against HSE06": {"on_each_member's_sign": {"agree": 7, "disagree": 0}, "on_each_pair's_order": {"agree": 19, "disagree": 1, "too_close_to_tell": 1}, "mean_difference": -0.827, "mean_absolute_difference_as_percent_of_the_mean_size": 23.2, "mean_absolute_difference_in_changes_between_members_as_percent_of_their_mean_size": 10.1}}}]}